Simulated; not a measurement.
{"formula": "GdYPt4Sn2", "space_group": "P-6m2", "property": "plasma frequency and Fermi velocity", "method": {"name": "r²SCAN", "program": "The DFT code and BoltzTraP2 26.3.1", "known_error": "In our tests on 28 metals, its plasma frequencies missed the measured ones by 13% in the median and were mostly too high, most of all in the magnets Fe and FeSn, at 1.7 and 2.6 times the measured."}, "notes": ["BoltzTraP2 interpolated the bands from 5974 irreducible k-points. The sums over the Fermi surface are at 300 K, without spin–orbit coupling. The plasma frequency is Drude's, unscreened. All electrons are taken to have one mean free path λ, which isn't calculated. Correlations that make electrons heavier are left out.", "These are the figures of the magnetic order that is given, and can change much with that order.", "The remaining notes are on the crystal's structure and ground state.", "r²SCAN can choose the wrong magnetic order in a metal."], "caution": "The crystal's structure or ground state is in some doubt; see the notes after the results.", "structure": {"cell": {"a": 4.536, "c": 9.121}, "sites": [["Gd", "1a", 0, 0, 0], ["Y", "1d", "1/3", "2/3", 0.5], ["Pt", "2g", 0, 0, 0.3393], ["Pt", "2h", "1/3", "2/3", 0.163], ["Sn", "2i", "2/3", "1/3", 0.2516]], "relaxed_in": "r²SCAN", "starting_structure": "a calculated one from the Open Quantum Materials Database"}, "values": {"plasma_frequency_eV": 4.41, "rms_fermi_velocity_1e5_m_per_s": 5.9, "resistivity_times_mean_free_path_1e-16_ohm_m2": 16.0, "lowest_plasma_frequency_eV": 2.93, "highest_plasma_frequency_eV": 4.99, "resistivity_times_mean_free_path_along_best_axis_1e-16_ohm_m2": 13.0, "resistivity_times_mean_free_path_along_worst_axis_1e-16_ohm_m2": 29.2}, "ground_state": {"method": "r²SCAN", "program": "dft", "energy_above_hull_meV_per_atom": 1, "magnetic_order": "antiferromagnetic", "kind_of_order_is_decided_in_this_method": false}, "notes_on_the_results": {"notes": ["The plasma frequency is 4.99 eV in the ab plane and 2.93 along c, with a root mean square of 4.41. On their own k-mesh, these sums have 0.43 states per eV and atom at the Fermi level.", "The resistivity times λ is 13.0 × 10⁻¹⁶ Ω m² in the ab plane and 29.2 along c, with a harmonic mean of 16.0.", "The remaining notes are on the crystal's structure and ground state.", "The magnetic order is undecided, since the lowest states are too close to rank with confidence."]}, "run_times": {"this_property": ["r²SCAN single point with band energies, 33 runs (16 atoms, 432 k-points, spin-polarised): from 94 s (bands at 48 k-points) to 5.9 min (bands at 374 k-points) on 16 vCPUs, summing to 96 min.", "BoltzTraP2, band interpolation and Boltzmann transport, 5 runs (16 atoms, 14 bands): from 7 s (48 irreducible k-points) to 30 s (2,002 irreducible k-points) on 4 vCPUs (AMD EPYC), summing to 75 s.", "BoltzTraP2, band interpolation and Boltzmann transport (16 atoms, 14 bands, 5,974 irreducible k-points): 2.0 min on 32 vCPUs (AMD EPYC).", "Together these used 27 vCPU-hours."]}}